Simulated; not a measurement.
{"formula": "Ba2CaAg6", "space_group": "P6/mmm", "property": "optical response and colour of a metal", "method": {"name": "r²SCAN", "program": "dft", "known_error": "In our tests on 21 metals, its reflectance near 633 nm missed the measured one by 4 percentage points in the median, but by 19 to 28 in copper, TiN and AuAl₂, and in an earlier test by 38 in VN."}, "notes": ["The spectrum is that of independent particles, without local fields or spin–orbit coupling. The free electrons' damping isn't calculated, but taken as 0.1 eV. The transitions between bands are smeared by 0.1 eV, and their lifetimes, which would smooth peaks and dips, are left out.", "A reflectance is a flat surface's at normal incidence, and the colour is that of its mirror reflection in daylight. They and ε are means over polarisations. The film is free-standing and has that mean ε, and the sunlight is AM1.5G. The sphere is far smaller than the wavelength, and a value for a range is a mean over photon energy.", "r²SCAN puts the filled d bands of Ag too high, so any transitions from them begin too low, in a true metal by some tenths of an eV.", "The lowest plasmon is taken as the first energy at which ε₁ rises through zero with an ε₂ under 2, or under 5 if that zero is sharp. The strongest peak of energy loss can lie far higher. Over 8 eV ε₁ often grazes zero, so the plasmon can be many eV wide, and another zero could have counted. Its energy hasn't been tested against measurement."], "structure": {"cell": {"a": 8.329, "c": 4.156}, "sites": [["Ba", "2c", "1/3", "2/3", 0], ["Ca", "1a", 0, 0, 0], ["Ag", "6k", 0.3285, 0, 0.5]], "relaxed_in": "r²SCAN", "starting_structure": "a calculated one from the Alexandria database"}, "values": {"unscreened_plasma_energy_of_free_electrons_eV": 4.07, "least_unscreened_plasma_energy_over_polarisations_eV": 3.42, "polarisation_of_plasmon_and_onset": "across c", "lowest_plasmon_eV": 8.05, "interband_onset_eV": null, "reflectance_percent": {"450 nm": 56, "550 nm": 61, "633 nm": 61, "650 nm": 60}, "permittivity_at_633_nm": {"ε1": -8.9, "ε2": 13}, "interband_ε2": {"0.5 eV": 49, "0.75 eV": 29, "1 eV": 16, "1.25 eV": 19, "1.5 eV": 19, "2 eV": 12, "3 eV": 5.3, "5 eV": 3.6}, "plasmonic_quality_−ε1/ε2_at_633_nm": 0.68, "colour_CIELAB": {"L*": 82, "a*": -2, "b*": 5, "C*": 5}, "sunlight_absorbed_by_an_opaque_piece_percent": 39, "daylight_through_a_10_nm_film_percent": 41, "width_of_hyperbolic_range_eV": 0.0, "absorption_of_a_small_sphere_in_water_um2_per_um3": {"400 to 700 nm": 34, "700 to 1350 nm": 7.9}, "mean_interband_ε2_from_800_to_2500_nm": 24}, "ground_state": {"method": "r²SCAN", "program": "dft", "energy_above_hull_meV_per_atom": 41, "magnetic_order": "none"}, "notes_on_the_results": {"notes": ["The free electrons' plasma energy is 4.07 eV (4.4 across c and 3.4 along c). The plasmon is given for light polarised across c, where the crystal conducts best. That polarisation's ε₁ first rises through zero at 4.16 eV, but with an ε₂ of 2.4 that is too damped to count as a plasmon. With such a loss a zero counts only if its width is under a fifth of its energy, and this one's width is 0.85 eV. The lowest zero that is sharp, or has little loss, is the plasmon at 8.05 eV.", "Up to 8 eV, the mean ε₂ of the transitions between bands has local peaks of 22 at 1.4 eV and 4.0 at 5.8 eV. For light polarised across c, the ε₂ of the transitions between bands is already over 1 at 0.3 eV, the lowest energy that is looked at, so no onset is given. A clear window, in which it stays under 1 just above the plasmon, is looked for only where the plasmon lies under 5 eV.", "At 633 nm, by axis, ε is −13 + 15i across c and −1.5 + 9.3i along c. Depending on the polarisation, it reflects 69% across c and 45% along c, a contrast of 25 points by the unrounded values.", "Between 0.5 and 5 eV, a small sphere of it in water absorbs with its most prominent peak at 3.48 eV, where its cross-section for each volume is 101 μm² per μm³ and ε is −2.3 + 2.4i for the polarisation that absorbs most. The sphere's plasmon needs ε₁ near −3.5 and a small ε₂.", "From 2.45 eV to 2.98 eV, ε₁ is negative for one polarisation and positive for another, and that is the widest of several such stretches. But to count as hyperbolic it has to be larger in size than ε₂ in both, and no such range is 0.05 eV wide. Within that stretch it comes nearest at 2.64 eV, where ε is −6.5 + 4.2i across c and 1.6 + 7.1i along c."]}, "run_times": {"this_property": ["r²SCAN single point with independent-particle optics (9 atoms, 297 k-points, 157 bands, k·p interpolation between the k-points): 96 s on 4 vCPUs (AMD EPYC)."]}}